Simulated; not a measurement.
{"formula": "BaHf(PO4)2", "space_group": "C2/m", "property": "vacancy", "of": {"defect": "Ba vacancy", "charge": 0}, "method": {"name": "r²SCAN supercell, relaxed in a fixed cell", "program": "dft", "known_error": "In 25 pure metals the vacancy's energy was 0.3 eV from the measured one on average and up to 1.1 eV off, and five vacancies other than O's in compounds with a gap were 0.2 to 1.1 eV too low; no alloy or metallic compound was checked, and of magnetic compounds only two oxides, whose O vacancies were 0.3 and 0.9 eV too high."}, "notes": ["It is in a supercell of 96 atoms that repeats every 11.3 Å.", "In the compound the chemical potential of Ba is at most its element's, and wherever it is lower, the vacancy costs less by as much.", "Only the neutral defect was calculated, though in a crystal with a gap a charged one may cost less.", "The values leave out spin–orbit coupling.", "The remaining notes are on the crystal's structure and ground state.", "The gap in r²SCAN is typically 20 to 30% too narrow, by our tests."], "caution": "Some of these results are doubtful; see the notes after them.", "structure": {"cell": {"a": 8.546, "b": 5.313, "c": 7.892, "beta": 93.46}, "sites": [["Ba", "2a", 0, 0, 0], ["Hf", "2c", 0, 0, 0.5], ["P", "4i", 0.3636, 0, 0.719], ["O", "4i", 0.2282, 0, 0.5828], ["O", "4i", 0.313, 0, 0.8991], ["O", "8j", 0.0349, 0.2637, 0.3111]], "relaxed_in": "r²SCAN", "starting_structure": "a calculated one from the Materials Project"}, "values": {"formation_energy_with_its_atom_put_in_its_element_eV": 12.01, "the_same_with_no_atom_moved_eV": 12.64, "element_as": "bcc Ba (space group Im-3m)", "change_of_net_moment_muB": 2.0}, "ground_state": {"method": "r²SCAN", "program": "dft", "energy_above_hull_meV_per_atom": 0, "magnetic_order": "none"}, "notes_on_the_results": {"notes": ["Relaxing moves the nearest atoms: 10 O by between 0.06 Å inwards and 0.39 Å outwards.", "The crystal's gap in r²SCAN is 5.62 eV, and the vacancy leaves 2.0 empty states about 0.1 eV above the valence band.", "Many real oxides, nitrides and halides trap a hole on one or two anions beside a cation's vacancy, and a functional without exact exchange tends to spread it. So such a vacancy's empty levels may lie much deeper in the gap, and nothing here shows that it is a shallow acceptor.", "One Ba lies 7.9 Å away, about as far as the supercell reaches, yet its bond to one O, which is 5.6 Å from the defect, goes from 2.83 to 2.95 Å. So the distortion may be that of the defect and its copies together, and a lone one's may differ. A learned potential (PET-OMat) gave DFT its first guess, and found no other low minimum by pushing the atoms around this vacancy. From the undistorted crystal, DFT reached the same energy. Four further starting structures for DFT had a new bond between two of the vacancy's anions. Those gave no clearly lower form. Also relaxed: the same site from a starting structure with bonded anions, 1.52 eV higher (its largest move is O's 0.95 Å and its shortest new contact is O–O at 1.61 Å)."]}, "run_times": {"this_property": ["The learned potential PET-OMat, relaxations of a supercell with a vacancy (95 atoms, 1 defect position): 3.3 min on 16 vCPUs (AMD EPYC).", "r²SCAN relaxation in a fixed cell, 12 runs (6 k-points): from 37 s (96 atoms, 7 steps) to 2.2 min (95 atoms, 14 steps) on 16 vCPUs, summing to 15 min.", "r²SCAN single point, 24 runs (95 atoms, spin-polarised): from 34 s to 1.8 min (both of those: 6 k-points) on 16 vCPUs, summing to 25 min.", "r²SCAN single point, 2 runs (12 atoms): 10 s (48 k-points) and 14 s (96 k-points) on 4 vCPUs (AMD EPYC).", "Together these used 12 vCPU-hours.", "Its runs, timed or not, include those on the perfect crystal, but not any shared ones behind its element's energy."]}}